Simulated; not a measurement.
{"formula": "YPu2F8", "space_group": "C2/m", "property": "Bader charges", "method": {"name": "r²SCAN+U (U = 1 eV on Pu), with Bader's analysis of the density", "program": "our DFT code", "known_error": "In our tests on over 100 crystals, our DFT code's and VASP's mean charges of an element differed by 0.01 e in the median, and by about 0.3 e at most, in perchlorates, where our DFT code's match a calculation with all the electrons."}, "notes": ["A Bader charge is not an oxidation state: in a salt it's usually smaller, and in an alloy it also counts how the atoms share the space.", "Our own script averages the atoms' charges, and gives any maximum of the density on a bond between two like atoms of a non-metal or metalloid to those atoms.", "Electrons between the atoms, as in an electride, count as an atom's unless the density has a maximum there.", "The values leave out spin–orbit coupling.", "The remaining notes are on the crystal's structure and ground state.", "The ground state's moments on plutonium are the spins alone, without the orbital moments that spin–orbit coupling brings. The real moments on plutonium, and their order, may be quite different, and in many such metals they vanish.", "r²SCAN+U can choose the wrong magnetic order, or give one to a crystal that really has none."], "caution": "The crystal's structure or ground state is in some doubt; see the notes after the results.", "structure": {"cell": {"a": 12.937, "b": 3.995, "c": 7.38, "beta": 102.61}, "sites": [["Y", "2a", 0, 0, 0], ["Pu", "4i", 0.2347, 0, 0.7332], ["F", "4i", 0.0548, 0, 0.7453], ["F", "4i", 0.1926, 0, 0.0734], ["F", "4i", 0.3069, 0, 0.4475], ["F", "4i", 0.4249, 0, 0.8687]], "relaxed_in": "r²SCAN+U (U = 1 eV on Pu)", "starting_structure": "a calculated one from the Alexandria database"}, "values": {"mean_charges_e": {"Y": 2.42, "Pu": 2.05, "F": -0.81}, "mean_basin_volumes_Å3": {"Y": 12.3, "Pu": 20.2, "F": 15.5}}, "ground_state": {"method": "r²SCAN+U", "program": "our DFT code", "energy_above_hull_meV_per_atom": 117, "magnetic_order": "ferromagnetic", "kind_of_order_is_decided_in_this_method": false}, "notes_on_the_results": {"notes": ["The basins leave out 5% of the cell, where the density is under 0.001 electrons per bohr³.", "The remaining notes are on the crystal's structure and ground state.", "The lowest calculated mixture of competing phases rests on the fitted energy of Pu, with which that metal's compounds can be off by 1 eV for each of its atoms. Alloys and other metal-rich compounds of Pu are left out in r²SCAN+U, and one of them might lower the mixture.", "The magnetic order is undecided, since the lowest states are too close to rank with confidence.", "The ground state's Fermi level lies about 0.1 eV above a gap of about 0.8 eV, with 1 electron between them for every 11 atoms, and about 0.2 eV below a gap of about 0.5 eV, with 1 hole between them for every 11 atoms.", "The crystal comes out as a metal with its U, which suits insulators: a U favours moments, and an order of charges or orbitals that would open a gap can be missed."]}, "run_times": {"this_property": ["Our DFT code, r²SCAN+U single point with Bader charges (11 atoms, 540 k-points, spin-polarised): 52 s on 16 vCPUs (Intel Xeon)."]}}